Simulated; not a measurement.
{"formula": "Sc3SnS6", "space_group": "R-3", "property": "elastic stiffness", "method": {"name": "r²SCAN, from the stresses under strains of about 1% with the atoms relaxed, at 0 K", "program": "dft", "known_error": "In our tests of r²SCAN on semiconductors and insulators without moments, the bulk modulus was typically 6% from the measured one (167 crystals), and the shear modulus 4%, mostly too high (57). The strained cells have tetrahedra with Blöchl's correction."}, "notes": ["The constants are the independent ones, in Voigt's notation, with x along a and y in the plane of a and b.", "The first three moduli are a polycrystal's, as Hill's means of Reuss's and Voigt's bounds, and they give the sound speeds and the Debye temperature. The hydrostatic bulk modulus is a single crystal's, in the limit of zero pressure. The minimum conductivity is Cahill's estimate of what vibrations alone would carry in the same solid fully disordered, at high temperature, and isn't the crystal's.", "An elastically stable crystal can still have unstable vibrations.", "The values leave out spin–orbit coupling."], "caution": "The crystal's structure or ground state is in some doubt; see the notes after the results.", "structure": {"cell": {"a": 10.89, "c": 13.072}, "sites": [["Sc", "18f", 0.0519, 0.269, 0.2084], ["Sn", "3a", 0, 0, 0], ["Sn", "3b", 0, 0, 0.5], ["S", "18f", 0.0163, 0.2283, 0.3982], ["S", "18f", 0.0321, 0.1905, 0.8737]], "relaxed_in": "r²SCAN", "starting_structure": "a calculated one from the Alexandria database"}, "values": {"bulk_modulus_GPa": 72.1, "shear_modulus_GPa": 29.7, "young_modulus_GPa": 78.2, "poisson_ratio": 0.32, "elastically_stable": true, "elastic_constants_GPa": {"C11": 107, "C12": 41.6, "C13": 58.7, "C33": 126, "C44": 29.2, "C14": -3.7, "C15": 4.1}, "density_g_per_cm3": 3.31, "hydrostatic_bulk_modulus_GPa": 71.3, "bulk_modulus_bounds_GPa": [71.3, 73.0], "shear_modulus_bounds_GPa": [29.1, 30.2], "universal_anisotropy_index": 0.21, "bulk_over_shear_modulus": 2.43, "young_moduli_along_x_y_z_GPa": [75.2, 75.2, 79.3], "linear_compressibilities_along_x_y_z_per_TPa": [5.71, 5.71, 2.62], "longitudinal_sound_speed_km_per_s": 5.81, "transverse_sound_speed_km_per_s": 2.99, "mean_sound_speed_km_per_s": 3.35, "debye_temperature_K": 354, "minimum_lattice_thermal_conductivity_W_per_m_K": 0.83}, "ground_state": {"method": "r²SCAN", "program": "dft", "energy_above_hull_meV_per_atom": 108, "magnetic_order": "none"}, "notes_on_the_results": {"notes": ["The remaining notes are on the crystal's structure and ground state.", "In r²SCAN, a gap as narrow as this crystal's is often half the real one, or less."]}, "run_times": {"this_property": ["r²SCAN relaxation in a fixed cell for the elastic constants, 4 runs (20 atoms, 9×9×9 k-mesh): from 1.9 min (5 steps) to 2.1 min (7 steps) on 16 vCPUs (AMD EPYC), summing to 8.0 min."]}}